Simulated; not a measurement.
{"material": "amorphous Sc₀.₇Ga₀.₃O₁.₅ on 4H-SiC", "family": "amorphous insulators on GaN and silicon carbide", "design": {"channel": "4H-SiC", "host": "Sc", "guest": "Ga", "share": 0.3, "nitrogen": 0}, "what": "one periodic stack of amorphous Sc₀.₇Ga₀.₃O₁.₅ and 4H-SiC(0001), with two interfaces", "formula": "Ga12Sc28C120H24O72Si120", "method": "Quenched from the melt with the learned potential PET-MAD, and partly relaxed in r²SCAN with the channel's inner planes held. The barriers use this stack's line-up, HSE06 edges for the channel, and dielectric-dependent PBE0 edges for the vibrating glass. The channel is two mirrored halves, whose backs are capped with hydrogen and face each other across a gap.", "check_against_measurements": {"summary": "Barriers for holes were compared with 18 photoemission values from three groups, mostly of simple oxides on GaN. A change of insulator within one group's values was 0.63 eV off, against 1.03 eV for predicting no change, but among the metal oxides alone it was hardly better than predicting no change. Barriers for electrons failed the same check (1.6 eV off, no better than no change), and oxynitrides, the interface's own dipole and the other properties are unchecked.", "properties": {"barrier for holes": {"bar": "missed, with an error in a change of 0.63 eV, where 0.5 was allowed and predicting no change gives 1.03", "least_change_taken_as_resolved": "0.65 eV"}}, "failed": {"barrier for electrons": "an error in a change of 1.63 eV, against a bar of 0.50 and 1.60 for predicting no change"}}, "known_limit": "Against 12 measured cases on GaN and SiC, ten of this method's conduction edges were within about 0.8 eV, as often high as low. MgO's was about 3 eV too low, and that of an oxide of Al and Ti 1.5 eV too high. So a change in the barrier for electrons between insulators was no better than predicting none.", "caveats": ["By our own rule, a cell is partly crystallised if its cations' strongest Bragg peak is over half a perfect crystal's. Glassy ones have 0.15 to 0.4 of it, and some lie between.", "The hybrid's gaps of these glasses can miss those of real films by about 2 eV either way. Silica's is 9.9 eV against a measured 8.9 (Afanas'ev and Stesmans, 2000), and MgO's barriers on GaN are 2.3 eV for holes and 0.1 for electrons, against a measured 1.2 and 2.8 (Supardan and colleagues, 2019)."], "quench_ps": 13.8, "partly_crystallised": false, "strongest_bragg_peak_of_the_cations": 0.323, "barriers_ev": {"electrons": 0.686, "holes": 1.885}, "r2scan_gap_at_one_k_point_ev": 2.618, "largest_force_left_ev_angstrom": 0.193, "structure_from_learned_potential": {"lattice_angstrom": [[9.228, 5.328, 0.0], [-9.228, 5.328, 0.0], [0.0, 0.0, 43.559]], "sites_fractional": [["Si", 0.0001, 0.5014, 0.6297], ["Si", 0.1722, 0.84, 0.6295], ["Si", 0.9984, 0.0014, 0.6289], ["Si", 0.166, 0.3344, 0.63], ["Si", 0.3342, 0.6709, 0.6281], ["Si", 0.334, 0.1691, 0.6306], ["Si", 0.5002, 0.5017, 0.6304], ["Si", 0.6661, 0.833, 0.6269], ["Si", 0.5008, 0.0031, 0.629], ["Si", 0.6651, 0.3366, 0.6299], ["Si", 0.8329, 0.6666, 0.6288], ["Si", 0.8333, 0.1696, 0.6284], ["C", 0.1666, 0.6701, 0.6151], ["C", 0.3358, 0.0052, 0.6148], ["C", 0.1669, 0.1677, 0.6158], ["C", 0.3334, 0.5014, 0.6155], ["C", 0.5008, 0.8367, 0.614], ["C", 0.4981, 0.3349, 0.6156], ["C", 0.6657, 0.6655, 0.6144], ["C", 0.8335, 0.0013, 0.6141], ["C", 0.6662, 0.1703, 0.6151], ["C", 0.8328, 0.5004, 0.6147], ["C", 0.0014, 0.8354, 0.6154], ["C", 0.0017, 0.3356, 0.6147], ["Si", 0.1663, 0.6672, 0.5716], ["Si", 0.3338, 0.0012, 0.5714], ["Si", 0.1669, 0.1669, 0.5717], ["Si", 0.3332, 0.5, 0.5717], ["Si", 0.5, 0.8341, 0.5709], ["Si", 0.4994, 0.3334, 0.5718], ["Si", 0.6662, 0.6658, 0.5712], ["Si", 0.8336, 0.0003, 0.571], ["Si", 0.6665, 0.1675, 0.5716], ["Si", 0.8331, 0.4998, 0.5715], ["Si", 0.0003, 0.8336, 0.5716], ["Si", 0.0006, 0.3339, 0.5715], ["C", 0.1667, 0.5, 0.557], ["C", 0.3333, 0.8333, 0.557], ["C", 0.1667, 1.0, 0.557], ["C", 0.3333, 0.3333, 0.557], ["C", 0.5, 0.6667, 0.557], ["C", 0.5, 0.1667, 0.557], ["C", 0.6667, 0.5, 0.557], ["C", 0.8333, 0.8333, 0.557], ["C", 0.6667, 1.0, 0.557], ["C", 0.8333, 0.3333, 0.557], ["C", 0.0, 0.6667, 0.557], ["C", 0.0, 0.1667, 0.557], ["Si", 0.1667, 0.5, 0.5135], ["Si", 0.3333, 0.8333, 0.5135], ["Si", 0.1667, 1.0, 0.5135], ["Si", 0.3333, 0.3333, 0.5135], ["Si", 0.5, 0.6667, 0.5135], ["Si", 0.5, 0.1667, 0.5135], ["Si", 0.6667, 0.5, 0.5135], ["Si", 0.8333, 0.8333, 0.5135], ["Si", 0.6667, 1.0, 0.5135], ["Si", 0.8333, 0.3333, 0.5135], ["Si", 0.0, 0.6667, 0.5135], ["Si", 0.0, 0.1667, 0.5135], ["C", 0.1667, 0.6667, 0.499], ["C", 0.3333, 0.0, 0.499], ["C", 0.1667, 0.1667, 0.499], ["C", 0.3333, 0.5, 0.499], ["C", 0.5, 0.8333, 0.499], ["C", 0.5, 0.3333, 0.499], ["C", 0.6667, 0.6667, 0.499], ["C", 0.8333, 0.0, 0.499], ["C", 0.6667, 0.1667, 0.499], ["C", 0.8333, 0.5, 0.499], ["C", 0.0, 0.8333, 0.499], ["C", 0.0, 0.3333, 0.499], ["Si", 0.1667, 0.6667, 0.4557], ["Si", 0.3333, 0.0, 0.4557], ["Si", 0.1667, 0.1667, 0.4557], ["Si", 0.3333, 0.5, 0.4557], ["Si", 0.5, 0.8333, 0.4557], ["Si", 0.5, 0.3333, 0.4557], ["Si", 0.6667, 0.6667, 0.4557], ["Si", 0.8333, 0.0, 0.4557], ["Si", 0.6667, 0.1667, 0.4557], ["Si", 0.8333, 0.5, 0.4557], ["Si", 0.0, 0.8333, 0.4557], ["Si", 0.0, 0.3333, 0.4557], ["C", 1.0, 0.5, 0.4414], ["C", 0.1667, 0.8333, 0.4414], ["C", 0.0, 0.0, 0.4414], ["C", 0.1667, 0.3333, 0.4414], ["C", 0.3333, 0.6667, 0.4414], ["C", 0.3333, 0.1667, 0.4414], ["C", 0.5, 0.5, 0.4414], ["C", 0.6667, 0.8333, 0.4414], ["C", 0.5, 1.0, 0.4414], ["C", 0.6667, 0.3333, 0.4414], ["C", 0.8333, 0.6667, 0.4414], ["C", 0.8333, 0.1667, 0.4414], ["Si", 1.0, 0.5, 0.3979], ["Si", 0.1667, 0.8333, 0.3979], ["Si", 0.0, 0.0, 0.3979], ["Si", 0.1667, 0.3333, 0.3979], ["Si", 0.3333, 0.6667, 0.3979], ["Si", 0.3333, 0.1667, 0.3979], ["Si", 0.5, 0.5, 0.3979], ["Si", 0.6667, 0.8333, 0.3979], ["Si", 0.5, 1.0, 0.3979], ["Si", 0.6667, 0.3333, 0.3979], ["Si", 0.8333, 0.6667, 0.3979], ["Si", 0.8333, 0.1667, 0.3979], ["C", 0.1667, 0.6667, 0.3834], ["C", 0.3333, 0.0, 0.3834], ["C", 0.1667, 0.1667, 0.3834], ["C", 0.3333, 0.5, 0.3834], ["C", 0.5, 0.8333, 0.3834], ["C", 0.5, 0.3333, 0.3834], ["C", 0.6667, 0.6667, 0.3834], ["C", 0.8333, 0.0, 0.3834], ["C", 0.6667, 0.1667, 0.3834], ["C", 0.8333, 0.5, 0.3834], ["C", 0.0, 0.8333, 0.3834], ["C", 0.0, 0.3333, 0.3834], ["H", 0.1667, 0.6667, 0.3589], ["H", 0.3333, 0.0, 0.3589], ["H", 0.1667, 0.1667, 0.3589], ["H", 0.3333, 0.5, 0.3589], ["H", 0.5, 0.8333, 0.3589], ["H", 0.5, 0.3333, 0.3589], ["H", 0.6667, 0.6667, 0.3589], ["H", 0.8333, 0.0, 0.3589], ["H", 0.6667, 0.1667, 0.3589], ["H", 0.8333, 0.5, 0.3589], ["H", 0.0, 0.8333, 0.3589], ["H", 0.0, 0.3333, 0.3589], ["Si", 0.9975, 0.5, 0.0007], ["Si", 0.1639, 0.8332, 0.0018], ["Si", 0.0004, 0.9966, 1.0], ["Si", 0.1676, 0.3354, 0.9992], ["Si", 0.3341, 0.6693, 0.001], ["Si", 0.3337, 0.1653, 0.9985], ["Si", 0.4958, 0.5018, 0.998], ["Si", 0.6645, 0.8338, 0.9985], ["Si", 0.4978, 0.9966, 0.9993], ["Si", 0.6671, 0.3337, 1.0], ["Si", 0.8306, 0.665, 0.9998], ["Si", 0.8354, 0.1652, 0.0004], ["C", 0.1656, 0.6661, 0.0149], ["C", 0.3336, 0.9999, 0.0145], ["C", 0.1669, 0.1676, 0.0135], ["C", 0.332, 0.5002, 0.014], ["C", 0.5006, 0.834, 0.0146], ["C", 0.4991, 0.3354, 0.0126], ["C", 0.6637, 0.6662, 0.0133], ["C", 0.8329, 0.9978, 0.0139], ["C", 0.6661, 0.1651, 0.0137], ["C", 0.8319, 0.5001, 0.0149], ["C", 0.9963, 0.8306, 0.0151], ["C", 0.0007, 0.3337, 0.014], ["Si", 0.1666, 0.6666, 0.0581], ["Si", 0.3338, 0.0003, 0.0577], ["Si", 0.1668, 0.167, 0.0573], ["Si", 0.3333, 0.4997, 0.0577], ["Si", 0.5004, 0.8338, 0.0578], ["Si", 0.4997, 0.334, 0.057], ["Si", 0.6659, 0.6665, 0.0572], ["Si", 0.833, 0.9992, 0.0575], ["Si", 0.6663, 0.1661, 0.0575], ["Si", 0.833, 0.5002, 0.058], ["Si", 0.9989, 0.8328, 0.0581], ["Si", 0.0003, 0.3333, 0.0577], ["C", 0.1667, 0.5, 0.0721], ["C", 0.3333, 0.8333, 0.0721], ["C", 0.1667, 1.0, 0.0721], ["C", 0.3333, 0.3333, 0.0721], ["C", 0.5, 0.6667, 0.0721], ["C", 0.5, 0.1667, 0.0721], ["C", 0.6667, 0.5, 0.0721], ["C", 0.8333, 0.8333, 0.0721], ["C", 0.6667, 1.0, 0.0721], ["C", 0.8333, 0.3333, 0.0721], ["C", 0.0, 0.6667, 0.0721], ["C", 0.0, 0.1667, 0.0721], ["Si", 0.1667, 0.5, 0.1156], ["Si", 0.3333, 0.8333, 0.1156], ["Si", 0.1667, 1.0, 0.1156], ["Si", 0.3333, 0.3333, 0.1156], ["Si", 0.5, 0.6667, 0.1156], ["Si", 0.5, 0.1667, 0.1156], ["Si", 0.6667, 0.5, 0.1156], ["Si", 0.8333, 0.8333, 0.1156], ["Si", 0.6667, 1.0, 0.1156], ["Si", 0.8333, 0.3333, 0.1156], ["Si", 0.0, 0.6667, 0.1156], ["Si", 0.0, 0.1667, 0.1156], ["C", 0.1667, 0.6667, 0.1301], ["C", 0.3333, 0.0, 0.1301], ["C", 0.1667, 0.1667, 0.1301], ["C", 0.3333, 0.5, 0.1301], ["C", 0.5, 0.8333, 0.1301], ["C", 0.5, 0.3333, 0.1301], ["C", 0.6667, 0.6667, 0.1301], ["C", 0.8333, 0.0, 0.1301], ["C", 0.6667, 0.1667, 0.1301], ["C", 0.8333, 0.5, 0.1301], ["C", 0.0, 0.8333, 0.1301], ["C", 0.0, 0.3333, 0.1301], ["Si", 0.1667, 0.6667, 0.1734], ["Si", 0.3333, 0.0, 0.1734], ["Si", 0.1667, 0.1667, 0.1734], ["Si", 0.3333, 0.5, 0.1734], ["Si", 0.5, 0.8333, 0.1734], ["Si", 0.5, 0.3333, 0.1734], ["Si", 0.6667, 0.6667, 0.1734], ["Si", 0.8333, 0.0, 0.1734], ["Si", 0.6667, 0.1667, 0.1734], ["Si", 0.8333, 0.5, 0.1734], ["Si", 0.0, 0.8333, 0.1734], ["Si", 0.0, 0.3333, 0.1734], ["C", 1.0, 0.5, 0.1877], ["C", 0.1667, 0.8333, 0.1877], ["C", 0.0, 0.0, 0.1877], ["C", 0.1667, 0.3333, 0.1877], ["C", 0.3333, 0.6667, 0.1877], ["C", 0.3333, 0.1667, 0.1877], ["C", 0.5, 0.5, 0.1877], ["C", 0.6667, 0.8333, 0.1877], ["C", 0.5, 1.0, 0.1877], ["C", 0.6667, 0.3333, 0.1877], ["C", 0.8333, 0.6667, 0.1877], ["C", 0.8333, 0.1667, 0.1877], ["Si", 1.0, 0.5, 0.2312], ["Si", 0.1667, 0.8333, 0.2312], ["Si", 0.0, 0.0, 0.2312], ["Si", 0.1667, 0.3333, 0.2312], ["Si", 0.3333, 0.6667, 0.2312], ["Si", 0.3333, 0.1667, 0.2312], ["Si", 0.5, 0.5, 0.2312], ["Si", 0.6667, 0.8333, 0.2312], ["Si", 0.5, 1.0, 0.2312], ["Si", 0.6667, 0.3333, 0.2312], ["Si", 0.8333, 0.6667, 0.2312], ["Si", 0.8333, 0.1667, 0.2312], ["C", 0.1667, 0.6667, 0.2457], ["C", 0.3333, 0.0, 0.2457], ["C", 0.1667, 0.1667, 0.2457], ["C", 0.3333, 0.5, 0.2457], ["C", 0.5, 0.8333, 0.2457], ["C", 0.5, 0.3333, 0.2457], ["C", 0.6667, 0.6667, 0.2457], ["C", 0.8333, 0.0, 0.2457], ["C", 0.6667, 0.1667, 0.2457], ["C", 0.8333, 0.5, 0.2457], ["C", 0.0, 0.8333, 0.2457], ["C", 0.0, 0.3333, 0.2457], ["H", 0.1667, 0.6667, 0.2703], ["H", 0.3333, 0.0, 0.2703], ["H", 0.1667, 0.1667, 0.2703], ["H", 0.3333, 0.5, 0.2703], ["H", 0.5, 0.8333, 0.2703], ["H", 0.5, 0.3333, 0.2703], ["H", 0.6667, 0.6667, 0.2703], ["H", 0.8333, 0.0, 0.2703], ["H", 0.6667, 0.1667, 0.2703], ["H", 0.8333, 0.5, 0.2703], ["H", 0.0, 0.8333, 0.2703], ["H", 0.0, 0.3333, 0.2703], ["O", 0.1708, 0.3418, 0.9601], ["O", 0.3257, 0.3938, 0.8982], ["Sc", 0.7324, 0.4043, 0.8705], ["Ga", 0.4907, 0.8439, 0.6912], ["O", 0.6854, 0.5274, 0.9033], ["O", 0.3699, 0.8668, 0.7197], ["Sc", 0.1582, 0.1725, 0.6996], ["Sc", 0.0049, 0.8071, 0.6926], ["Sc", 0.9585, 0.4004, 0.8247], ["Ga", 0.5091, 0.3512, 0.6963], ["Ga", 0.7854, 0.14, 0.8765], ["O", 0.5529, 0.3634, 0.846], ["Sc", 0.9116, 0.7295, 0.8204], ["O", 0.8608, 0.1457, 0.7837], ["O", 0.6566, 0.8276, 0.9607], ["O", 0.7592, 0.2532, 0.8467], ["O", 0.9931, 0.5069, 0.9631], ["O", 0.2895, 0.8702, 0.9122], ["O", 0.1541, 0.8307, 0.9646], ["O", 0.568, 0.7098, 0.8995], ["O", 0.738, 0.7345, 0.837], ["Sc", 0.6784, 0.1602, 0.9394], ["O", 0.3361, 0.1725, 0.6697], ["O", 0.6525, 0.2566, 0.7874], ["Ga", 0.1048, 0.9472, 0.7608], ["Ga", 0.0945, 0.6292, 0.7567], ["Ga", 0.3383, 0.3936, 0.7631], ["O", 0.1476, 0.2713, 0.7719], ["O", 0.5942, 0.0077, 0.7633], ["O", 0.2001, 0.1585, 0.8371], ["O", 0.971, 0.6389, 0.7215], ["O", 0.6584, 0.3456, 0.6676], ["O", 0.3325, 0.1543, 0.9615], ["Sc", 0.7958, 0.9643, 0.7541], ["Sc", 0.0141, 0.1509, 0.9367], ["Ga", 0.3495, 0.0089, 0.6986], ["O", 0.5043, 0.5023, 0.6687], ["O", 0.3417, 0.6802, 0.6656], ["O", 0.9525, 0.948, 0.7816], ["Sc", 0.5107, 0.5081, 0.8755], ["Sc", 0.27, 0.5141, 0.6978], ["Ga", 0.2721, 0.8939, 0.8094], ["O", 0.0064, 0.6233, 0.9053], ["O", 0.6642, 0.8312, 0.6645], ["O", 0.7431, 0.5876, 0.7896], ["O", 0.7687, 0.3157, 0.9074], ["O", 0.4456, 0.0427, 0.8244], ["O", 0.5469, 0.8189, 0.8056], ["Sc", 0.6436, 0.0665, 0.8103], ["Sc", 0.1896, 0.7233, 0.8724], ["O", 0.0339, 0.2713, 0.839], ["O", 0.2701, 0.7512, 0.7827], ["Sc", 0.319, 0.6379, 0.82], ["O", 0.8336, 0.6688, 0.6664], ["O", 0.677, 0.9372, 0.7137], ["O", 0.2761, 0.6178, 0.9106], ["O", 0.831, 0.1664, 0.6653], ["Sc", 0.6478, 0.6901, 0.7011], ["Sc", 0.8393, 0.4503, 0.697], ["O", 0.9922, 0.0038, 0.6677], ["Sc", 0.0355, 0.1436, 0.8066], ["O", 0.6788, 0.3331, 0.9626], ["O", 0.1714, 0.3314, 0.6681], ["O", 0.9703, 0.1327, 0.7212], ["Sc", 0.5857, 0.642, 0.7994], ["Sc", 0.4579, 0.7872, 0.7573], ["Ga", 0.6242, 0.183, 0.7469], ["O", 0.818, 0.654, 0.9618], ["O", 0.9958, 0.4972, 0.6667], ["O", 0.8481, 0.5204, 0.834], ["Sc", 0.3794, 0.1927, 0.8175], ["Sc", 0.6642, 0.6719, 0.9356], ["O", 0.7444, 0.0075, 0.8451], ["O", 0.4883, 0.1851, 0.7193], ["O", 0.0087, 0.9925, 0.9625], ["O", 0.9952, 0.4637, 0.781], ["Sc", 0.1458, 0.2369, 0.8738], ["O", 0.4584, 0.6725, 0.7153], ["O", 0.38, 0.5741, 0.7773], ["O", 0.1855, 0.8637, 0.6671], ["O", 0.1341, 0.5593, 0.8427], ["O", 0.3884, 0.7858, 0.8553], ["O", 0.6613, 0.7441, 0.7575], ["O", 0.8042, 0.298, 0.7283], ["O", 0.668, 0.5104, 0.7179], ["Sc", 0.8327, 0.5, 0.933], ["O", 0.4659, 0.3741, 0.789], ["O", 0.1392, 0.5076, 0.73], ["O", 0.451, 0.574, 0.8391], ["O", 0.3336, 0.3566, 0.7197], ["Ga", 0.6641, 0.4103, 0.8073], ["O", 0.9549, 0.1958, 0.8975], ["Sc", 0.1559, 0.6722, 0.9381], ["Sc", 0.4659, 0.8337, 0.9226], ["Ga", 0.314, 0.4911, 0.9338], ["O", 0.8448, 0.1629, 0.9624], ["O", 0.1214, 0.8165, 0.8378], ["Sc", 0.2096, 0.9977, 0.9335], ["O", 0.13, 0.0943, 0.9076], ["O", 0.504, 0.9914, 0.9614], ["O", 0.2648, 0.0362, 0.7844], ["O", 0.4839, 0.5157, 0.9592], ["O", 0.8595, 0.8267, 0.7186], ["O", 0.6331, 0.0159, 0.9044], ["O", 0.4895, 0.994, 0.6669], ["Ga", 0.8365, 0.0301, 0.6886], ["Sc", 0.9829, 0.3084, 0.7515], ["O", 0.1665, 0.9938, 0.7194], ["Sc", 0.8161, 0.662, 0.7487], ["Sc", 0.5962, 0.8089, 0.8543], ["O", 0.3341, 0.6722, 0.9634], ["O", 0.021, 0.7512, 0.7734]]}, "structure_after_r2scan": {"lattice_angstrom": [[9.228, 5.328, 0.0], [-9.228, 5.328, 0.0], [0.0, 0.0, 43.559]], "sites_fractional": [["Si", 0.0001, 0.5012, 0.6296], ["Si", 0.1736, 0.8393, 0.6294], ["Si", 0.9991, 0.0016, 0.6289], ["Si", 0.167, 0.3349, 0.63], ["Si", 0.3352, 0.6705, 0.6284], ["Si", 0.3354, 0.1691, 0.6303], ["Si", 0.5005, 0.5007, 0.6298], ["Si", 0.6664, 0.8341, 0.6268], ["Si", 0.5013, 0.0025, 0.629], ["Si", 0.6658, 0.336, 0.6298], ["Si", 0.8328, 0.6669, 0.6285], ["Si", 0.8343, 0.1699, 0.6285], ["C", 0.1677, 0.6696, 0.6152], ["C", 0.3366, 0.0049, 0.6148], ["C", 0.1677, 0.1678, 0.6158], ["C", 0.334, 0.5014, 0.6154], ["C", 0.501, 0.8365, 0.6139], ["C", 0.4992, 0.3345, 0.6153], ["C", 0.6662, 0.6665, 0.6144], ["C", 0.8341, 0.0016, 0.6142], ["C", 0.667, 0.1698, 0.6152], ["C", 0.833, 0.5008, 0.6147], ["C", 0.0022, 0.8354, 0.6155], ["C", 0.0022, 0.3356, 0.6148], ["Si", 0.1666, 0.667, 0.5716], ["Si", 0.334, 0.0012, 0.5714], ["Si", 0.167, 0.1668, 0.5718], ["Si", 0.3333, 0.4999, 0.5717], ["Si", 0.5, 0.834, 0.571], ["Si", 0.4996, 0.3333, 0.5716], ["Si", 0.6662, 0.6659, 0.5712], ["Si", 0.8337, 0.0004, 0.5711], ["Si", 0.6665, 0.1674, 0.5716], ["Si", 0.833, 0.4997, 0.5715], ["Si", 0.0005, 0.8336, 0.5716], ["Si", 0.0007, 0.3339, 0.5716], ["C", 0.1667, 0.5, 0.557], ["C", 0.3333, 0.8333, 0.557], ["C", 0.1667, 1.0, 0.557], ["C", 0.3333, 0.3333, 0.557], ["C", 0.5, 0.6667, 0.557], ["C", 0.5, 0.1667, 0.557], ["C", 0.6667, 0.5, 0.557], ["C", 0.8333, 0.8333, 0.557], ["C", 0.6667, 1.0, 0.557], ["C", 0.8333, 0.3333, 0.557], ["C", 0.0, 0.6667, 0.557], ["C", 0.0, 0.1667, 0.557], ["Si", 0.1667, 0.5, 0.5135], ["Si", 0.3333, 0.8333, 0.5135], ["Si", 0.1667, 1.0, 0.5135], ["Si", 0.3333, 0.3333, 0.5135], ["Si", 0.5, 0.6667, 0.5135], ["Si", 0.5, 0.1667, 0.5135], ["Si", 0.6667, 0.5, 0.5135], ["Si", 0.8333, 0.8333, 0.5135], ["Si", 0.6667, 1.0, 0.5135], ["Si", 0.8333, 0.3333, 0.5135], ["Si", 0.0, 0.6667, 0.5135], ["Si", 0.0, 0.1667, 0.5135], ["C", 0.1667, 0.6667, 0.499], ["C", 0.3333, 0.0, 0.499], ["C", 0.1667, 0.1667, 0.499], ["C", 0.3333, 0.5, 0.499], ["C", 0.5, 0.8333, 0.499], ["C", 0.5, 0.3333, 0.499], ["C", 0.6667, 0.6667, 0.499], ["C", 0.8333, 0.0, 0.499], ["C", 0.6667, 0.1667, 0.499], ["C", 0.8333, 0.5, 0.499], ["C", 0.0, 0.8333, 0.499], ["C", 0.0, 0.3333, 0.499], ["Si", 0.1667, 0.6667, 0.4557], ["Si", 0.3333, 0.0, 0.4557], ["Si", 0.1667, 0.1667, 0.4557], ["Si", 0.3333, 0.5, 0.4557], ["Si", 0.5, 0.8333, 0.4557], ["Si", 0.5, 0.3333, 0.4557], ["Si", 0.6667, 0.6667, 0.4557], ["Si", 0.8333, 0.0, 0.4557], ["Si", 0.6667, 0.1667, 0.4557], ["Si", 0.8333, 0.5, 0.4557], ["Si", 0.0, 0.8333, 0.4557], ["Si", 0.0, 0.3333, 0.4557], ["C", 1.0, 0.5, 0.4414], ["C", 0.1667, 0.8333, 0.4414], ["C", 0.0, 0.0, 0.4414], ["C", 0.1667, 0.3333, 0.4414], ["C", 0.3333, 0.6667, 0.4414], ["C", 0.3333, 0.1667, 0.4414], ["C", 0.5, 0.5, 0.4414], ["C", 0.6667, 0.8333, 0.4414], ["C", 0.5, 1.0, 0.4414], ["C", 0.6667, 0.3333, 0.4414], ["C", 0.8333, 0.6667, 0.4414], ["C", 0.8333, 0.1667, 0.4414], ["Si", 1.0, 0.5, 0.3979], ["Si", 0.1667, 0.8333, 0.3979], ["Si", 0.0, 0.0, 0.3979], ["Si", 0.1667, 0.3333, 0.3979], ["Si", 0.3333, 0.6667, 0.3979], ["Si", 0.3333, 0.1667, 0.3979], ["Si", 0.5, 0.5, 0.3979], ["Si", 0.6667, 0.8333, 0.3979], ["Si", 0.5, 1.0, 0.3979], ["Si", 0.6667, 0.3333, 0.3979], ["Si", 0.8333, 0.6667, 0.3979], ["Si", 0.8333, 0.1667, 0.3979], ["C", 0.1667, 0.6667, 0.3834], ["C", 0.3333, 0.0, 0.3834], ["C", 0.1667, 0.1667, 0.3834], ["C", 0.3333, 0.5, 0.3834], ["C", 0.5, 0.8333, 0.3834], ["C", 0.5, 0.3333, 0.3834], ["C", 0.6667, 0.6667, 0.3834], ["C", 0.8333, 0.0, 0.3834], ["C", 0.6667, 0.1667, 0.3834], ["C", 0.8333, 0.5, 0.3834], ["C", 0.0, 0.8333, 0.3834], ["C", 0.0, 0.3333, 0.3834], ["H", 0.1667, 0.6667, 0.3589], ["H", 0.3333, 0.0, 0.3589], ["H", 0.1667, 0.1667, 0.3589], ["H", 0.3333, 0.5, 0.3589], ["H", 0.5, 0.8333, 0.3589], ["H", 0.5, 0.3333, 0.3589], ["H", 0.6667, 0.6667, 0.3589], ["H", 0.8333, 0.0, 0.3589], ["H", 0.6667, 0.1667, 0.3589], ["H", 0.8333, 0.5, 0.3589], ["H", 0.0, 0.8333, 0.3589], ["H", 0.0, 0.3333, 0.3589], ["Si", 0.9967, 0.4984, 0.0007], ["Si", 0.1629, 0.8303, 0.0016], ["Si", 0.9999, 0.9952, 0.0001], ["Si", 0.1662, 0.3322, 0.9996], ["Si", 0.3305, 0.6638, 0.001], ["Si", 0.3318, 0.1628, 0.9986], ["Si", 0.4955, 0.5002, 0.9985], ["Si", 0.6659, 0.8326, 0.9991], ["Si", 0.4952, 0.9945, 0.9992], ["Si", 0.6651, 0.3297, 0.0004], ["Si", 0.8291, 0.6627, 0.0001], ["Si", 0.8336, 0.1631, 0.0004], ["C", 0.1643, 0.6642, 0.0151], ["C", 0.3314, 0.9977, 0.0145], ["C", 0.1659, 0.1655, 0.0138], ["C", 0.3309, 0.497, 0.0144], ["C", 0.4985, 0.8306, 0.014], ["C", 0.4981, 0.333, 0.0126], ["C", 0.6632, 0.6642, 0.0138], ["C", 0.8334, 0.9974, 0.0142], ["C", 0.665, 0.1626, 0.0141], ["C", 0.8305, 0.4975, 0.0148], ["C", 0.9958, 0.8289, 0.0149], ["C", 0.9994, 0.332, 0.0139], ["Si", 0.1663, 0.6663, 0.0581], ["Si", 0.3332, 0.9997, 0.0576], ["Si", 0.1666, 0.1666, 0.0574], ["Si", 0.333, 0.4991, 0.0577], ["Si", 0.4999, 0.833, 0.0575], ["Si", 0.4994, 0.3335, 0.057], ["Si", 0.6657, 0.6659, 0.0574], ["Si", 0.8332, 0.9993, 0.0576], ["Si", 0.6662, 0.1656, 0.0575], ["Si", 0.8328, 0.4997, 0.0579], ["Si", 0.9988, 0.8324, 0.058], ["Si", 0.0001, 0.3331, 0.0576], ["C", 0.1667, 0.5, 0.0721], ["C", 0.3333, 0.8333, 0.0721], ["C", 0.1667, 1.0, 0.0721], ["C", 0.3333, 0.3333, 0.0721], ["C", 0.5, 0.6667, 0.0721], ["C", 0.5, 0.1667, 0.0721], ["C", 0.6667, 0.5, 0.0721], ["C", 0.8333, 0.8333, 0.0721], ["C", 0.6667, 1.0, 0.0721], ["C", 0.8333, 0.3333, 0.0721], ["C", 0.0, 0.6667, 0.0721], ["C", 0.0, 0.1667, 0.0721], ["Si", 0.1667, 0.5, 0.1156], ["Si", 0.3333, 0.8333, 0.1156], ["Si", 0.1667, 1.0, 0.1156], ["Si", 0.3333, 0.3333, 0.1156], ["Si", 0.5, 0.6667, 0.1156], ["Si", 0.5, 0.1667, 0.1156], ["Si", 0.6667, 0.5, 0.1156], ["Si", 0.8333, 0.8333, 0.1156], ["Si", 0.6667, 1.0, 0.1156], ["Si", 0.8333, 0.3333, 0.1156], ["Si", 0.0, 0.6667, 0.1156], ["Si", 0.0, 0.1667, 0.1156], ["C", 0.1667, 0.6667, 0.1301], ["C", 0.3333, 0.0, 0.1301], ["C", 0.1667, 0.1667, 0.1301], ["C", 0.3333, 0.5, 0.1301], ["C", 0.5, 0.8333, 0.1301], ["C", 0.5, 0.3333, 0.1301], ["C", 0.6667, 0.6667, 0.1301], ["C", 0.8333, 0.0, 0.1301], ["C", 0.6667, 0.1667, 0.1301], ["C", 0.8333, 0.5, 0.1301], ["C", 0.0, 0.8333, 0.1301], ["C", 0.0, 0.3333, 0.1301], ["Si", 0.1667, 0.6667, 0.1734], ["Si", 0.3333, 0.0, 0.1734], ["Si", 0.1667, 0.1667, 0.1734], ["Si", 0.3333, 0.5, 0.1734], ["Si", 0.5, 0.8333, 0.1734], ["Si", 0.5, 0.3333, 0.1734], ["Si", 0.6667, 0.6667, 0.1734], ["Si", 0.8333, 0.0, 0.1734], ["Si", 0.6667, 0.1667, 0.1734], ["Si", 0.8333, 0.5, 0.1734], ["Si", 0.0, 0.8333, 0.1734], ["Si", 0.0, 0.3333, 0.1734], ["C", 1.0, 0.5, 0.1877], ["C", 0.1667, 0.8333, 0.1877], ["C", 0.0, 0.0, 0.1877], ["C", 0.1667, 0.3333, 0.1877], ["C", 0.3333, 0.6667, 0.1877], ["C", 0.3333, 0.1667, 0.1877], ["C", 0.5, 0.5, 0.1877], ["C", 0.6667, 0.8333, 0.1877], ["C", 0.5, 1.0, 0.1877], ["C", 0.6667, 0.3333, 0.1877], ["C", 0.8333, 0.6667, 0.1877], ["C", 0.8333, 0.1667, 0.1877], ["Si", 1.0, 0.5, 0.2312], ["Si", 0.1667, 0.8333, 0.2312], ["Si", 0.0, 0.0, 0.2312], ["Si", 0.1667, 0.3333, 0.2312], ["Si", 0.3333, 0.6667, 0.2312], ["Si", 0.3333, 0.1667, 0.2312], ["Si", 0.5, 0.5, 0.2312], ["Si", 0.6667, 0.8333, 0.2312], ["Si", 0.5, 1.0, 0.2312], ["Si", 0.6667, 0.3333, 0.2312], ["Si", 0.8333, 0.6667, 0.2312], ["Si", 0.8333, 0.1667, 0.2312], ["C", 0.1667, 0.6667, 0.2457], ["C", 0.3333, 0.0, 0.2457], ["C", 0.1667, 0.1667, 0.2457], ["C", 0.3333, 0.5, 0.2457], ["C", 0.5, 0.8333, 0.2457], ["C", 0.5, 0.3333, 0.2457], ["C", 0.6667, 0.6667, 0.2457], ["C", 0.8333, 0.0, 0.2457], ["C", 0.6667, 0.1667, 0.2457], ["C", 0.8333, 0.5, 0.2457], ["C", 0.0, 0.8333, 0.2457], ["C", 0.0, 0.3333, 0.2457], ["H", 0.1667, 0.6667, 0.2703], ["H", 0.3333, 0.0, 0.2703], ["H", 0.1667, 0.1667, 0.2703], ["H", 0.3333, 0.5, 0.2703], ["H", 0.5, 0.8333, 0.2703], ["H", 0.5, 0.3333, 0.2703], ["H", 0.6667, 0.6667, 0.2703], ["H", 0.8333, 0.0, 0.2703], ["H", 0.6667, 0.1667, 0.2703], ["H", 0.8333, 0.5, 0.2703], ["H", 0.0, 0.8333, 0.2703], ["H", 0.0, 0.3333, 0.2703], ["O", 0.1679, 0.3345, 0.9606], ["O", 0.33, 0.3935, 0.8997], ["Sc", 0.7712, 0.4372, 0.8727], ["Ga", 0.5049, 0.8462, 0.6911], ["O", 0.6893, 0.529, 0.9043], ["O", 0.3792, 0.8629, 0.7198], ["Sc", 0.165, 0.1732, 0.6984], ["Sc", 0.0078, 0.8053, 0.6922], ["Sc", 0.979, 0.4048, 0.8246], ["Ga", 0.5097, 0.3443, 0.6961], ["Ga", 0.7902, 0.1551, 0.8773], ["O", 0.5826, 0.3818, 0.8456], ["Sc", 0.9315, 0.7437, 0.8166], ["O", 0.8735, 0.1466, 0.7836], ["O", 0.6711, 0.8305, 0.9617], ["O", 0.7788, 0.2737, 0.8462], ["O", 0.9914, 0.5056, 0.9629], ["O", 0.2668, 0.8575, 0.9091], ["O", 0.1533, 0.8242, 0.9642], ["O", 0.577, 0.7104, 0.8974], ["O", 0.7618, 0.7476, 0.8346], ["Sc", 0.6674, 0.1466, 0.9395], ["O", 0.3395, 0.1733, 0.6694], ["O", 0.6522, 0.2559, 0.788], ["Ga", 0.1216, 0.9525, 0.7599], ["Ga", 0.11, 0.6319, 0.7571], ["Ga", 0.3454, 0.399, 0.7625], ["O", 0.1558, 0.2775, 0.7711], ["O", 0.5997, 0.0087, 0.7648], ["O", 0.2265, 0.1755, 0.8368], ["O", 0.9714, 0.6358, 0.7204], ["O", 0.6593, 0.3435, 0.6676], ["O", 0.3276, 0.1515, 0.9615], ["Sc", 0.8092, 0.9665, 0.7543], ["Sc", 0.0092, 0.1505, 0.9368], ["Ga", 0.3552, 0.0024, 0.6985], ["O", 0.5052, 0.4996, 0.6681], ["O", 0.3472, 0.6802, 0.6658], ["O", 0.9697, 0.9503, 0.7814], ["Sc", 0.5147, 0.503, 0.8768], ["Sc", 0.2844, 0.5176, 0.6978], ["Ga", 0.2883, 0.9048, 0.8082], ["O", 0.9907, 0.6018, 0.902], ["O", 0.6643, 0.8335, 0.6647], ["O", 0.7557, 0.584, 0.789], ["O", 0.7617, 0.3094, 0.9072], ["O", 0.4575, 0.0455, 0.8254], ["O", 0.5558, 0.824, 0.8082], ["Sc", 0.6541, 0.0689, 0.8109], ["Sc", 0.1685, 0.7159, 0.871], ["O", 0.0475, 0.2722, 0.8385], ["O", 0.2842, 0.7565, 0.7832], ["Sc", 0.3442, 0.6541, 0.8215], ["O", 0.8301, 0.6707, 0.6663], ["O", 0.6865, 0.9497, 0.7148], ["O", 0.2671, 0.6062, 0.9096], ["O", 0.834, 0.1685, 0.6655], ["Sc", 0.6574, 0.6794, 0.6965], ["Sc", 0.8394, 0.4448, 0.697], ["O", 0.9941, 0.0039, 0.6678], ["Sc", 0.0558, 0.149, 0.8064], ["O", 0.6755, 0.3255, 0.9629], ["O", 0.1757, 0.3336, 0.6681], ["O", 0.9812, 0.1346, 0.7211], ["Sc", 0.5917, 0.628, 0.7993], ["Sc", 0.4739, 0.789, 0.7572], ["Ga", 0.6281, 0.181, 0.7474], ["O", 0.8149, 0.6493, 0.9621], ["O", 0.9944, 0.4979, 0.6665], ["O", 0.8817, 0.5402, 0.8333], ["Sc", 0.4055, 0.2083, 0.8167], ["Sc", 0.6652, 0.6765, 0.9363], ["O", 0.757, 0.0216, 0.8458], ["O", 0.492, 0.18, 0.7192], ["O", 0.0113, 0.9932, 0.9625], ["O", 0.0023, 0.4655, 0.7806], ["Sc", 0.1531, 0.2375, 0.8745], ["O", 0.4774, 0.6741, 0.7148], ["O", 0.3906, 0.5802, 0.7778], ["O", 0.1878, 0.8614, 0.6671], ["O", 0.1544, 0.5659, 0.842], ["O", 0.4016, 0.7915, 0.8609], ["O", 0.6736, 0.7532, 0.761], ["O", 0.8083, 0.2973, 0.7291], ["O", 0.6712, 0.5063, 0.7173], ["Sc", 0.8237, 0.4893, 0.9355], ["O", 0.4726, 0.3851, 0.7884], ["O", 0.1536, 0.513, 0.7303], ["O", 0.4691, 0.5807, 0.8398], ["O", 0.3404, 0.3557, 0.7191], ["Ga", 0.7036, 0.4177, 0.81], ["O", 0.9621, 0.2066, 0.8973], ["Sc", 0.1544, 0.6661, 0.9372], ["Sc", 0.4474, 0.8243, 0.9051], ["Ga", 0.3124, 0.4912, 0.9357], ["O", 0.8407, 0.1596, 0.9623], ["O", 0.1338, 0.8256, 0.8359], ["Sc", 0.2003, 0.9941, 0.9345], ["O", 0.1231, 0.0892, 0.9073], ["O", 0.4974, 0.9942, 0.9618], ["O", 0.2806, 0.0467, 0.7837], ["O", 0.4859, 0.5173, 0.9597], ["O", 0.8586, 0.8224, 0.7179], ["O", 0.6359, 0.0183, 0.9025], ["O", 0.4918, 0.9924, 0.667], ["Ga", 0.8432, 0.0356, 0.6892], ["Sc", 0.9907, 0.3098, 0.7514], ["O", 0.1729, 0.9917, 0.7184], ["Sc", 0.8214, 0.6601, 0.7478], ["Sc", 0.6311, 0.8157, 0.8525], ["O", 0.3162, 0.6499, 0.9636], ["O", 0.0354, 0.7547, 0.7713]]}, "definitions": "The barrier for holes is the channel's valence edge less the insulator's, and that for electrons is the insulator's conduction edge less the channel's. By our own rule, the glass's valence edge passes over one filled level for every 20 anions, which in oxides usually puts it 0.2 to 0.7 eV under the highest, and with nitrogen can put it further. Its conduction edge passes over up to as many empty levels that are spread over fewer than ten atoms.", "run_times": ["r²SCAN and HSE06 on the channel's crystal (8 atoms): 8 s on 16 vCPUs (Intel Xeon).", "melt, quench and vibrations of the glass with PET-MAD, 6 runs (110 atoms): 2,546 to 2,725 s each on 4 vCPUs (Intel Xeon).", "r²SCAN relaxation of the glass in the DFT code, 6 runs (110 atoms): 106 to 721 s each on 16 vCPUs (AMD EPYC, Intel Xeon).", "levels of the glass in the DFT code, once with HSE06 and twice with dielectric-dependent PBE0, 6 runs (110 atoms): 258 to 551 s each on 16 vCPUs (AMD EPYC, Intel Xeon).", "melt and quench of the insulator on the channel with PET-MAD, 10 runs (280 atoms): 1,276 to 1,896 s each on 16 vCPUs (AMD EPYC).", "r²SCAN relaxation of the stack in the DFT code, 10 runs (376 atoms): 144 to 460 s each on 16 vCPUs (Intel Xeon)."]}